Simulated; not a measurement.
{"formula": "SrSbBr", "space_group": "P2_1/m", "property": "relaxed structure and formation energy", "method": {"name": "r²SCAN+rVV10", "program": "dft"}, "notes": ["A learned potential took the relaxation's first steps, and DFT finished it. No distortion of lower symmetry was looked for, except any that an order of spins or orbitals brings, so the crystal may be unstable against one.", "The values with spin–orbit coupling rest on a further run, with no atom moved. All the others leave it out.", "The hull is built from a list of measured and predicted phases of these elements, in the same method. Most of those were relaxed by a learned potential and then loosely by DFT, which in a few left the potential's cell as it was.", "Our list of phases has no other structure of this formula, so none was compared.", "Its two gaps alone don't show whether spin–orbit coupling has inverted the bands."], "caution": "Some of these results are doubtful; see the notes after them.", "structure": {"cell": {"a": 4.392, "b": 4.344, "c": 9.49, "beta": 90.7}, "sites": [["Sr", "2e", 0.2403, 0.25, 0.2784], ["Sb", "2e", 0.7246, 0.25, 0.0019], ["Br", "2e", 0.2539, 0.25, 0.6178]], "relaxed_in": "r²SCAN+rVV10", "before_relaxation": {"source": "a calculated one from the Open Quantum Materials Database", "space_group": "P2_1/m", "cell": {"a": 4.429, "b": 4.387, "c": 9.585, "beta": 90.73}, "sites": [["Sr", "2e", 0.2409, 0.25, 0.2774], ["Sb", "2e", 0.7267, 0.25, 0.0021], ["Br", "2e", 0.253, 0.25, 0.6185]]}}, "values": {"formation_energy_eV_per_atom": -1.656, "energy_above_hull_meV_per_atom": 0, "cohesive_energy_eV_per_atom": 3.73, "band_gap_eV": 0.0, "states_at_fermi_level_per_eV_per_atom": 0.015, "unenhanced_sommerfeld_coefficient_mJ_per_K2_per_mol_of_atoms": 0.03, "density_g_per_cm3": 5.31, "volume_Å3_per_atom": 30.17, "magnetic_order": "none", "formation_energy_with_spin_orbit_eV_per_atom": -1.654, "band_gap_with_spin_orbit_eV": 0.12, "dimensions_of_bonding": 3, "is_polar": false, "nearest_neighbours_Å": {"Sb–Sb": 2.93, "Sr–Br": 3.22}, "neighbours": {"Sr": "5 Br (1 at 3.22, 2 at 3.23 and 2 at 3.25 Å) and 4 Sb (1 at 3.40, 2 at 3.44 and 1 at 3.45 Å)", "Sb": "4 Sb (2 at 2.93 and 2 at 3.25 Å) and 4 Sr (1 at 3.40, 2 at 3.44 and 1 at 3.45 Å)", "Br": "5 Sr (1 at 3.22, 2 at 3.23 and 2 at 3.25 Å) [BrSr₅ square pyramid]"}, "lowest_mixture_of_other_formulas": [{"formula": "SrBr2", "space_group": "P4/n", "share_of_atoms": 0.5, "formation_energy_eV_per_atom": -2.424, "structure_is_from": "the Materials Project"}, {"formula": "SrSb2", "space_group": "P2_1/m", "share_of_atoms": 0.5, "formation_energy_eV_per_atom": -0.818, "structure_is_from": "the Materials Project"}], "energy_above_that_mixture_meV_per_atom": -35}, "notes_on_the_results": {"notes": ["The states at the Fermi level are averaged over about 0.1 eV. The mesh of k-points doesn't resolve so few, so they and the Sommerfeld coefficient are only rough.", "Through its 5 Br, Sr shares edges with 8 Sr, and corners with 4 Sr (Sr–Br–Sr 145°). That count leaves out Sb.", "The formation energy is relative to fcc Sr (ferromagnetic in r²SCAN+rVV10, unlike the real metal; the moments lower that metal by about 8 meV per Sr atom), rhombohedral Sb and solid Br₂.", "The relaxed crystal is itself among the listed phases, one from OQMD.", "No moments survive from a start with parallel spins.", "It has no gap, as the valence and conduction bands overlap, by at least 0.04 eV.", "Its bands, in r²SCAN+rVV10, touch or overlap only slightly, and that functional can close a real gap."], "on_the_method": {"known_error": "On compounds with a large volume per atom in our tests, it missed measured formation enthalpies by 0.06 eV per atom and volumes by 1.7% on average. Its competing phases and elements may have used any of our builds. Put on one zero, their energies agreed within 0.13 meV per atom in nine of ten, but about one magnetic run in fifty ended in another state."}}, "run_times": {"relaxation_and_ground_state": ["The learned potential PET-MAD, first guess at the structure, which DFT may not use (6 atoms): 13 s on 4 vCPUs (AMD EPYC).", "r²SCAN+rVV10 single point, 2 runs (6 atoms): 6 s (200 k-points) and 14 s (60 k-points, spin-polarised) on 4 vCPUs.", "r²SCAN+rVV10 relaxation (6 atoms, 100 k-points, 9 steps): 15 s on 4 vCPUs (AMD EPYC 9R45).", "r²SCAN+rVV10 relaxation (6 atoms, 200 k-points, 7 steps): 13 s on 16 vCPUs (AMD EPYC).", "r²SCAN+rVV10 single point with band energies, 3 runs (6 atoms, 200 k-points): from 8 s (bands at 66 k-points) to 30 s (bands at 343 k-points) on 4 vCPUs (Intel Xeon 6975P-C), summing to 55 s.", "r²SCAN+rVV10 single point with band energies (6 atoms, 200 k-points, bands at 1,188 k-points): 13 s on 16 vCPUs (AMD EPYC).", "r²SCAN+rVV10 single point with density of states (6 atoms, 120 k-points, 960-point k-mesh for the density of states): 5 s on 16 vCPUs (AMD EPYC 9R45).", "r²SCAN+rVV10+SOC single point with density of states (6 atoms, 120 k-points, 960-point k-mesh for the density of states): 46 s on 16 vCPUs (Intel Xeon).", "r²SCAN+rVV10+SOC single point with band energies, 2 runs (6 atoms, 120 k-points): 27 s (bands at 15 k-points) and 85 s (with a search for the band edges over many further k-points) on 4 vCPUs (Intel Xeon).", "Together these used 35 vCPU-minutes."]}}